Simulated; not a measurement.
{"property": "binding of a point defect to a dislocation", "host": "GaP", "host_structure": "zinc-blende", "dislocation": "90° Shockley partial", "burgers_vector": "1/6⟨112⟩, 2.23 Å long", "line": "⟨110⟩", "glide_plane": "{111}", "core": "P core", "form": "glide set, with the double-period reconstruction", "defect": "Mg in place of Ga", "series": ["Substitutes for Ga, and its vacancy, at the 90° Shockley partial (P core; double period) in GaP, by defect", "Mg in place of Ga at the dislocations of GaP, by dislocation"], "definition": "The defect's energy in the perfect crystal less that at its best place found at the core, each over the same cell without it, so that a positive value means attraction. The defect is defined by the atoms added and removed, and may take any shape. The main value has the Fermi level at the middle of each method's own gap, and on each side the charge that HSE06 makes stable there, among those found. The cores' own bands keep their filling.", "cell": "A periodic cell of 576 atoms, 15.4 Å long along the line, has two straight dislocations of opposite sign, joined by a ribbon of intrinsic stacking fault. Each lies 19 Å from the nearest other, and the cell was strained to cancel its mean stress, except along the line. The two cores are chemically unlike, and can carry opposite charges, which shifts each one's electrostatic potential. One dislocation takes the defect.", "method": "Plane-wave PAW DFT in our DFT code, at 0 K, with no vibrations or spin–orbit coupling. Every run has a cutoff of 330 eV (the middle of its fade, and below the program's default for many elements) and Gaussian smearing of 0.01 eV. r²SCAN relaxed the structures, at its own lattice. The values in HSE06 and a dielectric-dependent r²SCAN hybrid (10.7% exact exchange, which is 1/ε∞ in r²SCAN) are single points on those. Each supercell's energy follows our DFT code's search for lower electronic states, magnetic ones included. The reference is a perfect supercell of 576 atoms with the same length along the line. Forces are under 0.02 eV/Å, at the k-point (¼, ¼, ¼). Charged cells have Kumagai and Oba's correction, with r²SCAN's static permittivity (a mean of 11.4), and the two cells are aligned by the potential at the atoms farthest from the cores. A charge counts only where our own test finds its carriers bound to the defect, and not spread through the cell or along a core. A carrier that only a hybrid's own relaxation would trap is missed.", "search": "At the core the learned potential PET-MAD made 65 relaxations, from unlike sites and from random leaps. At each charge of the main search another learned potential relaxed 45 starts. DFT relaxed 22 structures: the lowest of those and some sites picked for their strain or bonding, and at other charges its own lowest and some with a bond opened. The perfect crystal was searched likewise, with 3 in DFT.", "known_errors": "This kind of calculation missed its small check against measurements. In Si, r²SCAN binds neutral O 44% and neutral B 90% more strongly than measured, and neutral Au 53% more weakly, though measurements average over sites. A weaker check of sites, mostly against images of nitride alloys, passed with 9 of 10: in eight cases in GaN, AlN and diamond (four from one experiment) r²SCAN puts the solute on the observed side of the core, as its size alone would, and in GaN it picks the dislocation that gathers more Al, but not the one that gathers more Mg. Binding energies in other hosts, and the charge levels, are unchecked. In 15 repeats, a cell with 1.8 times the atoms changed r²SCAN's binding by 0.025 eV (3%) on average, and by up to 0.08 eV (20%) for a charged dopant in GaAs. In 5, a longer line changed it by 0.016 eV (1%) on average. In 29 random cases, two searches from different seeds, one twice as wide and neither with exchanges of atoms, gave main values within 0.05 eV in 25. For a vacancy and an interstitial in SiC they differed by 0.6 and 0.7 eV (19 and 66%). In 6 cases the energy at some charge differed by over 0.1 eV, so the other charges and the levels are less sure. On 67 bindings in 14 semiconductors, r²SCAN in VASP differed by 0.024 eV (2%) on average, and at most by 0.18 eV (43%), for Cu in InP. That leaves out five in which VASP ended in another spin state, and those in which it gave no value. In 58 tests of r²SCAN, PBEsol and RPBE on small cells, these settings gave forces within 0.5% of those at 600 eV with the default cores.", "doubts": ["A charged defect's binding here includes the electrostatic potential of a charged line, which depends on the distance to the other core, and in a real crystal on its screening.", "Some of these results are doubtful; see the notes after them."], "charge": {"at_the_core": -1, "in_the_perfect_crystal": -1}, "binding_energy_eV": {"r²SCAN": 0.91, "HSE06": 0.94, "dielectric-dependent r²SCAN hybrid": 0.94}, "agreement": "All find attraction. They span 0.03 eV, or 3% of their mean size.", "by_charge": {"+1": {"r²SCAN at the core": "leaves holes in a band", "r²SCAN in the perfect crystal": "leaves holes in a band"}, "0": {"r²SCAN at the core": "leaves holes in a band", "r²SCAN in the perfect crystal": "leaves holes in a band"}, "−1": {"r²SCAN at the core": "4 P at 2.48–2.56 Å, 0.0 μB", "r²SCAN in the perfect crystal": "4 P at 2.46 Å, 0.0 μB", "binding_eV": {"r²SCAN": 0.91, "HSE06": 0.94}}, "−2": {"r²SCAN at the core": "4 P at 2.44–2.55 Å, 1.0 μB, but not stable while the clean core is neutral, so the core itself may hold these carriers", "r²SCAN in the perfect crystal": "not calculated"}, "−3": {"r²SCAN at the core": "4 P at 2.47–2.57 Å, 0.0 μB, but not stable while the clean core is neutral, so the core itself may hold these carriers", "r²SCAN in the perfect crystal": "not calculated"}}, "charge_levels": {"about": "Transitions between the charges that count, in eV above the perfect crystal's valence edge, so with no shallow, hydrogen-like ones. HSE06 has only the charges that r²SCAN makes stable, or nearly so, in or near its gap, at the core or in the crystal. The core's are given only within the window in which the clean core stays neutral, as judged by the clean array's bands and by opening a bond to trap two carriers. Here it's narrowed by a deeper trap, which separate runs found by relaxing a guest's charged form without the guest.", "r²SCAN": {"crystal's_gap": 1.85, "in_the_perfect_crystal": "none found", "window": [0.45, 0.92], "at_the_core": "none found", "binding_eV_with_the_Fermi_level_at_the_window's_ends": [0.91, 0.91]}, "HSE06": {"crystal's_gap": 2.23, "in_the_perfect_crystal": "none found", "window": [0.52, 1.25], "at_the_core": "none found", "binding_eV_with_the_Fermi_level_at_the_window's_ends": [0.94, 0.94]}}, "by_place": {"about": "r²SCAN's binding at each unlike place that it relaxed, with the charge −1 there and in the perfect crystal.", "columns": ["x from the core's middle (Å)", "y", "the clean site's volume (% over the crystal's)", "nearest atoms", "binding (eV)"], "rows": [[-0.6, 0.7, 4.0, "4 P at 2.48–2.56 Å", 0.91], [-3.6, 0.7, 6.2, "4 P at 2.44–2.55 Å", 0.84], [3.9, 0.7, 6.4, "4 P at 2.44–2.55 Å", 0.83], [0.8, 0.8, 3.7, "4 P at 2.47–2.53 Å", 0.83], [-11.0, -8.8, 0.0, "4 P at 2.46–2.47 Å", 0.0, "between the dislocations"], [-2.1, -5.8, -3.9, "4 P at 2.42–2.43 Å", -0.11]]}, "structures_in_r²SCAN": {"about": "Of the main states. Atoms are given in Å from the guest, with z along the line, and at the core y normal to {111}. The crystal's nearest neighbours are 2.36 Å apart. A Löwdin charge depends on its basis, and suits only a comparison of the two places.", "clean_core": {"period_ang": 7.71, "in_7.71_ang_of_line": {"rings_of_3_4_5_or_7_atoms": {"5": 4, "7": 8}, "atoms_without_their_four_usual_neighbours": {"P bonded to 3 Ga and 1 P": 4}}, "shortest_and_longest_bonds_ang": {"Ga–P": [2.29, 2.49], "P–P": [2.25, 2.25]}, "least_and_greatest_bond_angle_deg": [93, 133]}, "at_the_core": {"ang_from_the_core's_middle": 0.9, "side": "away from the extra half-plane (stretched)", "clean_site's_Voronoi_volume_percent_over_the_crystal's": 4.0, "clean_site's_neighbours": {"P": 4}, "electron's_potential_energy_at_the_clean_site_over_the_far_atoms'_eV": -0.59, "nearest_atoms": "4 P at 2.48–2.56 Å", "ang_off_its_site": 0.13, "host_atoms_that_moved_over_0.3_bonds": 0, "Lowdin_charge_e": 1.45, "moment_added_to_the_cell_muB": 0.0, "charge_correction_eV": 0.06, "atoms": ["Mg 0.00 0.00 0.00", "P 1.36 -1.01 -1.80", "P -2.21 -0.96 -0.62", "P 0.70 2.35 -0.47", "P -0.07 -1.07 2.32", "Ga -0.44 3.07 1.45", "Ga -3.29 -0.07 1.24", "P 3.43 -1.02 -0.90", "Ga 0.51 -3.32 1.66", "P -2.78 2.27 1.36", "P -2.16 -1.05 3.07", "Ga -0.43 3.09 -2.40", "Ga -3.04 -0.06 -2.57", "Ga 1.37 -0.02 3.80", "Ga 0.77 -3.28 -2.28", "Ga -2.55 -3.26 -0.56", "P 0.80 2.29 3.43", "Ga 1.41 -0.02 -3.99"]}, "in_the_perfect_crystal": {"nearest_atoms": "4 P at 2.46 Å", "ang_off_its_site": 0.0, "host_atoms_that_moved_over_0.3_bonds": 0, "Lowdin_charge_e": 1.44, "moment_added_to_the_cell_muB": 0.0, "charge_correction_eV": 0.06, "atoms": ["Mg 0.00 0.00 0.00", "P 1.17 -0.82 2.00", "P 1.17 -0.82 -2.00", "P -2.32 -0.82 0.00", "P 0.00 2.46 0.00", "Ga 0.03 -0.02 3.86", "Ga 0.03 -0.02 -3.86", "Ga -3.36 -0.02 1.92", "Ga -3.36 -0.02 -1.92", "Ga -1.10 3.17 1.92", "Ga -1.10 3.17 -1.92", "Ga -2.25 -3.15 0.00", "Ga 2.22 3.17 0.00", "Ga 1.13 -3.15 -1.95", "Ga 3.34 -0.02 -1.95", "Ga 1.13 -3.15 1.95", "Ga 3.34 -0.02 1.95"]}}, "notes_on_the_results": {"doubts": ["In r²SCAN the clean cell would itself take up charge at that Fermi level, so the neutral line isn't the true reference there."]}, "run_times": ["r²SCAN relaxation of the host alone in the dipole's cell, with a search for lower electronic states, in our DFT code (576 atoms): 44 s on one H200.", "a search of a defect's sites and shapes, with the learned potential PET-MAD, 2 runs (576 atoms): 211 to 224 s each on 16 vCPUs (AMD EPYC).", "r²SCAN relaxation of the defect in the dipole's cell, with a search for lower electronic states, in our DFT code, 22 runs (576 atoms): 43 to 211 s each on one H100.", "relaxations with a learned potential, and not DFT, 8 runs (576 atoms): 3 to 14 s each on one shared H100.", "r²SCAN relaxation of the host after the guest has left, in the dipole's cell, with a search for lower electronic states, in our DFT code, 2 runs (576 atoms): 46 to 61 s each on one H100.", "HSE06 single point of the defect in the dipole's cell, with a search for lower electronic states, in our DFT code, 4 runs (576 atoms): 104 to 106 s each on one H100.", "HSE06 single point of the host alone in the dipole's cell, with a search for lower electronic states, in our DFT code (576 atoms): 79 s on one H200.", "r²SCAN relaxation of carriers that the clean core traps, in the dipole's cell, with a search for lower electronic states, in our DFT code, 2 runs (576 atoms): 50 to 233 s each on one H100.", "HSE06 single point of carriers that the clean core traps, in the dipole's cell, with a search for lower electronic states, in our DFT code (576 atoms): 93 s on one H100.", "dielectric-dependent r²SCAN hybrid single point of the defect in the dipole's cell, with a search for lower electronic states, in our DFT code (576 atoms): 122 s on one H100.", "dielectric-dependent r²SCAN hybrid single point of the host alone in the dipole's cell, with a search for lower electronic states, in our DFT code (576 atoms): 105 s on one H200.", "r²SCAN relaxation of the host alone in the perfect supercell, with a search for lower electronic states, in our DFT code (576 atoms): 35 s on one H200.", "r²SCAN relaxation of the defect in the perfect supercell, with a search for lower electronic states, in our DFT code, 3 runs (576 atoms): 42 to 76 s each on one H100.", "HSE06 single point of the defect in the perfect supercell, with a search for lower electronic states, in our DFT code (576 atoms): 107 s on one H100.", "HSE06 single point of the host alone in the perfect supercell, with a search for lower electronic states, in our DFT code (576 atoms): 79 s on one H200.", "dielectric-dependent r²SCAN hybrid single point of the defect in the perfect supercell, with a search for lower electronic states, in our DFT code (576 atoms): 123 s on one H100.", "dielectric-dependent r²SCAN hybrid single point of the host alone in the perfect supercell, with a search for lower electronic states, in our DFT code (576 atoms): 112 s on one H200."]}